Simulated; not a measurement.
{"formula": "C13H10BrNO", "space_group": "P-1", "property": "electric field gradients and quadrupole couplings", "method": {"name": "r²SCAN+rVV10", "program": "dft", "known_error": "In our tests on 74 crystals, 83 quadrupole couplings of various elements lay typically 10% from the measured ones, and within 25% four times in five, though small ones can be far off."}, "notes": ["The gradients are for atoms at rest. Vzz is the tensor's principal value of largest size. A coupling is the size of eQVzz/h, for the isotope's tabulated quadrupole moment Q (Stone, IAEA, INDC(NDS)-0833, 2021). A site's number counts its element's sites in the structure's order.", "Our tests had no ²H, and no ¹⁴N in a molecule. Where water or a CH₃, NH₃ or NH₄ group turns, a measured coupling is an average, and can be far smaller.", "The remaining notes are on the crystal's structure and ground state.", "In a crystal of molecules, the gap in r²SCAN+rVV10 was typically 35 to 45% narrower than by G₀W₀ in our tests."], "structure": {"cell": {"a": 5.361, "b": 7.397, "c": 13.789, "alpha": 104.55, "beta": 100.84, "gamma": 90.07}, "sites": [["C", "2i", 0.0203, 0.4236, 0.1582], ["C", "2i", 0.0762, 0.5, 0.6728], ["C", "2i", 0.1394, 0.5929, 0.7755], ["C", "2i", 0.1498, 0.6102, 0.3652], ["C", "2i", 0.2043, 0.9861, 0.6582], ["C", "2i", 0.2047, 0.0901, 0.7572], ["C", "2i", 0.2454, 0.533, 0.1964], ["C", "2i", 0.3126, 0.6259, 0.2993], ["C", "2i", 0.3788, 0.018, 0.1868], ["C", "2i", 0.3804, 0.1193, 0.2864], ["C", "2i", 0.4119, 0.881, 0.6357], ["C", "2i", 0.4123, 0.0852, 0.8334], ["C", "2i", 0.4253, 0.7715, 0.5303], ["H", "2i", 0.0315, 0.6467, 0.9224], ["H", "2i", 0.0394, 0.7237, 0.5012], ["H", "2i", 0.0416, 0.9911, 0.599], ["H", "2i", 0.0464, 0.1745, 0.7745], ["H", "2i", 0.2044, 0.5076, 0.6217], ["H", "2i", 0.2183, 0.0201, 0.1263], ["H", "2i", 0.2203, 0.2015, 0.3042], ["H", "2i", 0.315, 0.6782, 0.8035], ["H", "2i", 0.3707, 0.5492, 0.1456], ["H", "2i", 0.4862, 0.7122, 0.3279], ["O", "2i", 0.3694, 0.26, 0.497], ["N", "2i", 0.1955, 0.7096, 0.4686], ["Br", "2i", 0.4075, 0.2271, 0.9684]], "relaxed_in": "r²SCAN+rVV10", "starting_structure": "a measured one from the Crystallography Open Database"}, "values": {"sites": {"C1": {"Vzz_1e21_V_per_m2": 2.8, "asymmetry": 0.11}, "C2": {"Vzz_1e21_V_per_m2": 2.49, "asymmetry": 0.26}, "C3": {"Vzz_1e21_V_per_m2": 3.11, "asymmetry": 0.08}, "C4": {"Vzz_1e21_V_per_m2": -3.08, "asymmetry": 0.06}, "C5": {"Vzz_1e21_V_per_m2": 3.02, "asymmetry": 0.04}, "C6": {"Vzz_1e21_V_per_m2": 2.74, "asymmetry": 0.26}, "C7": {"Vzz_1e21_V_per_m2": 3.04, "asymmetry": 0.12}, "C8": {"Vzz_1e21_V_per_m2": 2.65, "asymmetry": 0.3}, "C9": {"Vzz_1e21_V_per_m2": 2.56, "asymmetry": 0.24}, "C10": {"Vzz_1e21_V_per_m2": 3.38, "asymmetry": 0.13}, "C11": {"Vzz_1e21_V_per_m2": 2.18, "asymmetry": 0.56}, "C12": {"Vzz_1e21_V_per_m2": -3.64, "asymmetry": 0.53}, "C13": {"Vzz_1e21_V_per_m2": 3.19, "asymmetry": 0.62}, "H1": {"Vzz_1e21_V_per_m2": 2.88, "asymmetry": 0.06, "isotope": "2H", "quadrupole_coupling_size_MHz": 0.199, "highest_NQR_line_MHz": 0.153}, "H2": {"Vzz_1e21_V_per_m2": 3.33, "asymmetry": 0.2, "isotope": "2H", "quadrupole_coupling_size_MHz": 0.23, "highest_NQR_line_MHz": 0.184}, "H3": {"Vzz_1e21_V_per_m2": 2.82, "asymmetry": 0.08, "isotope": "2H", "quadrupole_coupling_size_MHz": 0.195, "highest_NQR_line_MHz": 0.15}, "H4": {"Vzz_1e21_V_per_m2": 2.83, "asymmetry": 0.07, "isotope": "2H", "quadrupole_coupling_size_MHz": 0.196, "highest_NQR_line_MHz": 0.15}, "H5": {"Vzz_1e21_V_per_m2": 2.82, "asymmetry": 0.08, "isotope": "2H", "quadrupole_coupling_size_MHz": 0.195, "highest_NQR_line_MHz": 0.15}, "H6": {"Vzz_1e21_V_per_m2": 2.87, "asymmetry": 0.06, "isotope": "2H", "quadrupole_coupling_size_MHz": 0.199, "highest_NQR_line_MHz": 0.152}, "H7": {"Vzz_1e21_V_per_m2": 2.82, "asymmetry": 0.04, "isotope": "2H", "quadrupole_coupling_size_MHz": 0.195, "highest_NQR_line_MHz": 0.148}, "H8": {"Vzz_1e21_V_per_m2": 2.88, "asymmetry": 0.05, "isotope": "2H", "quadrupole_coupling_size_MHz": 0.199, "highest_NQR_line_MHz": 0.152}, "H9": {"Vzz_1e21_V_per_m2": 2.86, "asymmetry": 0.06, "isotope": "2H", "quadrupole_coupling_size_MHz": 0.198, "highest_NQR_line_MHz": 0.151}, "H10": {"Vzz_1e21_V_per_m2": 2.9, "asymmetry": 0.06, "isotope": "2H", "quadrupole_coupling_size_MHz": 0.2, "highest_NQR_line_MHz": 0.153}, "O": {"Vzz_1e21_V_per_m2": -15.3, "asymmetry": 0.27, "isotope": "17O", "quadrupole_coupling_size_MHz": 9.45, "highest_NQR_line_MHz": 2.8}, "N": {"Vzz_1e21_V_per_m2": -7.27, "asymmetry": 0.25, "isotope": "14N", "quadrupole_coupling_size_MHz": 3.59, "highest_NQR_line_MHz": 2.91}, "Br": {"Vzz_1e21_V_per_m2": 73.4, "asymmetry": 0.11, "Vzz_axis": "towards a neighbouring C", "isotope": "79Br", "quadrupole_coupling_size_MHz": 548, "highest_NQR_line_MHz": 275}}}, "ground_state": {"method": "r²SCAN+rVV10", "program": "dft", "energy_above_hull_meV_per_atom": 227, "magnetic_order": "none"}, "notes_on_the_results": {"notes": ["By Löwdin's projections, Br's p orbital along the axis of Vzz holds 1.20 electrons, and the two across it 1.94 each on average. These counts move charge from anions to cations, so they compare only between sites with like neighbours, and to about 0.03 electron. In our tests such counts followed large changes of a gradient, but not always those of about 10%."]}, "run_times": {"this_property": ["r²SCAN+rVV10 single point with electric field gradients (52 atoms, 96 k-points): 19 s on 16 vCPUs (AMD EPYC).", "r²SCAN+rVV10 single point (52 atoms, 96 k-points): 54 s on 16 vCPUs (Intel Xeon).", "Together these used 19 vCPU-minutes."]}}